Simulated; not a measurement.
{"material": "Pmc2₁ ScAlN₂(110) on Pm-3m FeCo(110)", "what": "A dielectric film's permittivity, and the inverse capacitance of its ideal interface, calculated in r²SCAN+rVV10", "check_against_measurements": "The interface capacitance from this method failed its check against measurements, so it is only an ideal, abrupt interface's and shouldn't be taken for a real device's. On six measured capacitors it did worse than guessing, being about 60 m²/F too low for two of amorphous Al₂O₃, for which sapphire stood in, and from 7 too low to 9 too high for the others. The permittivities were far better than guessing, but also missed the bars that were set beforehand: the static one through a few crystals with soft modes, and the electronic one narrowly.", "cell": {"method": "Both lattices are from r²SCAN+rVV10 in VASP, and the electrode is strained to fit the film. This is the pair's smallest fit, whose faces needn't be those that would grow. The learned potential PET-MAD, with D3's dispersion, relaxed 32 placings and chose the endings and how the two lie. The potential has no spin, so it held the electrode rigid, with stand-ins for any Fe or Co. r²SCAN+rVV10 in our DFT code then relaxed the stack to 0.01 eV/Å, within any symmetry that it nearly had, and with the electrode's last 3 Å held where that potential left it. In DFT the electrode started as a ferromagnet. It wasn't searched for unstable modes, and nothing tests whether the two would react.", "film": {"bulk_lattice_lengths_A": [3.322, 5.916, 4.934], "atoms": 64, "thickness_between_outer_atoms_A": 21.5, "plane_at_the_interface_before_relaxing": "2 N and 1 Al and 1 Sc"}, "electrode": {"bulk_lattice_lengths_A": [2.828, 2.828, 2.828], "atoms": 30, "thickness_between_outer_atoms_A": 8.3, "plane_at_the_interface_before_relaxing": "3 Fe and 3 Co", "strain_in_the_plane": "+0.7% and −2.1%"}, "shortest_distance_across": "2.00 Å, from the electrode's Fe to the film's N"}, "warnings": ["The film is one ordered cell that stands in for an alloy, and its face is named on that cell's axes."], "definitions": "The permittivity is along the film's normal. For a film of thickness t, 1/C per area is t/(ε ε₀) plus this one interface's inverse capacitance, and a capacitor's other interface adds its own. t counts from where the film would begin if all its atoms had the density of its middle, and each Å by which that plane is moved into the film adds 11.29/ε m²/F. A negative value only means that the film acts thinner than t. The added oxide thickness is the same quantity in Å of SiO₂. The electrode's imperfect screening is included. A small part of that, the Fermi level's rise within its bands, was worked out from its levels outside the program. Here t counts from 0.80 Å above the electrode's highest atom. Our DFT code's own output counts t from the input's dielectric_boundary, midway between the two sides, and lacks that small part, so it prints another value.", "with_relaxed_ions": {"method": "r²SCAN+rVV10, on 5×4 k-points with 0.15 eV of Gaussian smearing. A charged sheet over the film draws in 3×10¹² electrons per cm², and the values come from a straight line through the potential's change in the film. The ions relax in its field, at 0 K, with the film free along its normal and in shear but clamped in its plane. Constant forces cancel those that the first relaxation left.", "program": "Our DFT code (PAW, 500 eV)", "known_error": "The permittivity was a median of 4% from measurements at room temperature, on 39 crystals, but four of the five measured above 30 came out 18 to 110% too high. The inverse capacitance failed its check, and in trials on about 40 stacks a thicker film, a tighter relaxation or an electrode's finer k-mesh moved it by up to 0.8 m²/F, but for one that then fell into another structure.", "moment_of_the_cell_bohr_magnetons": 70.7, "errors_from_the_lines_bend_and_any_leak_alone": {"permittivity": 0.03, "inverse_capacitance_m2_per_F": 0.03}, "static_permittivity": 10.3, "inverse_interface_capacitance_m2_per_F": -0.7, "added_oxide_thickness_A": -0.3}, "with_frozen_ions": {"method": "r²SCAN+rVV10, on 5×4 k-points with 0.15 eV of Gaussian smearing. A charged sheet over the film draws in 3×10¹² electrons per cm², and the values come from a straight line through the potential's change in the film. The ions are frozen.", "program": "Our DFT code (PAW, 500 eV)", "known_error": "The permittivity was 5% too high on average, against 36 measured crystals. This inverse capacitance wasn't compared with measurements. A k-mesh twice as fine moved it by up to 0.3 m²/F on ten electrodes. VASP repeated it within 0.5 on five of the six stacks that had a value in both codes.", "moment_of_the_cell_bohr_magnetons": 70.7, "errors_from_the_lines_bend_and_any_leak_alone": {"permittivity": 0.01, "inverse_capacitance_m2_per_F": 0.05}, "electronic_permittivity": 5.37, "inverse_interface_capacitance_m2_per_F": -1.1, "added_oxide_thickness_A": -0.4}, "bulk_crystal": {"method": "The dielectric response of the film's bulk crystal in r²SCAN+rVV10, along the film's normal, at 0 K and in a fixed cell", "program": "our DFT code", "known_error": "Against measurements, the electronic value was 5% too high on average (41 crystals). The static one was a median of 5% off (43), but up to 60% too high where a mode is soft, and over three times too high in rutile.", "pressure_at_this_lattice_GPa": -0.7, "static_permittivity": 10.3, "electronic_permittivity": 5.37}, "structure": {"about": "As relaxed above. The first 64 atoms are the film's.", "cell_in_the_plane_A": [[4.934, 0.0], [0.0, 6.784]], "symbols": "N Sc Al N N Al Sc N N Sc Al N N Al Sc N N Sc Al N N Al Sc N N Sc Al N N Al Sc N N Sc Al N N Al Sc N N Sc Al N N Al Sc N N Sc Al N N Al Sc N N Sc Al N N Al Sc N Fe Co Fe Co Fe Co Fe Co Fe Co Fe Co Fe Co Fe Co Fe Co Fe Co Fe Co Fe Co Fe Co Fe Co Fe Co", "positions_A": "4.76 3.15 37.15; 2.79 3.09 37.33; 2.93 6.42 36.85; 4.67 6.32 37.20; 2.20 4.82 36.41; 0.31 4.77 36.36; 5.19 1.30 36.34; 2.42 1.31 36.24; 4.87 4.79 34.40; 2.72 4.70 34.38; 2.83 1.28 34.32; 4.70 1.16 34.31; 2.24 6.49 33.51; 0.35 6.40 33.44; 5.19 2.93 33.41; 2.42 2.89 33.35; 4.89 6.42 31.53; 2.73 6.37 31.52; 2.83 2.90 31.46; 4.71 2.80 31.42; 2.24 1.35 30.60; 0.36 1.26 30.55; 5.20 4.57 30.51; 2.42 4.53 30.48; 4.89 1.27 28.64; 2.73 1.22 28.62; 2.83 4.53 28.58; 4.71 4.43 28.53; 2.24 2.99 27.71; 0.36 2.89 27.65; 5.20 6.20 27.62; 2.42 6.16 27.60; 4.89 2.90 25.75; 2.73 2.86 25.73; 2.83 6.17 25.70; 4.71 6.07 25.64; 2.24 4.63 24.82; 0.36 4.53 24.77; 5.20 1.05 24.72; 2.42 1.00 24.70; 4.89 4.55 22.88; 2.74 4.51 22.84; 2.83 1.02 22.79; 4.71 0.92 22.74; 2.24 6.26 21.89; 0.36 6.16 21.87; 5.20 2.70 21.87; 2.42 2.66 21.83; 4.89 6.15 19.97; 2.72 6.11 19.90; 2.82 2.66 19.93; 4.70 2.59 19.91; 2.24 1.12 19.05; 0.37 1.03 19.07; 5.18 4.31 18.93; 2.40 4.22 18.87; 4.87 1.12 17.24; 2.71 1.13 17.03; 2.79 4.31 16.95; 4.66 4.23 16.92; 2.17 2.83 15.81; 0.29 2.64 16.20; 0.25 6.12 16.17; 2.42 6.02 16.28; 2.73 6.35 6.00; 0.26 6.35 6.00; 4.37 0.69 8.01; 3.55 5.22 8.01; 2.73 6.35 10.02; 0.26 6.35 10.03; 4.33 0.72 12.01; 3.54 5.22 12.03; 2.68 6.28 14.32; 0.23 6.37 13.79; 4.37 4.09 6.00; 1.91 4.09 6.00; 1.08 5.22 8.01; 0.26 2.96 8.01; 4.37 4.09 10.03; 1.91 4.08 10.02; 1.12 5.20 12.02; 0.27 2.95 12.03; 4.40 4.13 14.00; 1.93 4.03 14.02; 1.08 1.82 6.00; 3.55 1.82 6.00; 2.73 2.96 8.01; 1.91 0.69 8.01; 1.09 1.82 10.03; 3.55 1.83 10.02; 2.74 2.95 12.06; 1.92 0.69 12.04; 1.11 1.78 14.01; 3.58 1.88 14.11"}, "run_times": ["structure search with the learned potential PET-MAD and D3 (94 atoms): 150 s on 16 vCPUs (AMD EPYC).", "r²SCAN+rVV10 relaxation of the stack in our DFT code (94 atoms): 903 s on 16 vCPUs (AMD EPYC).", "r²SCAN+rVV10 gating of the stack with frozen ions in our DFT code (94 atoms): 532 s on 32 vCPUs (AMD EPYC).", "r²SCAN+rVV10 gating of the stack with relaxed ions in our DFT code (94 atoms): 1,087 s on 60 vCPUs (AMD EPYC).", "r²SCAN+rVV10 dielectric response of the bulk crystal in our DFT code (8 atoms): 21 s on 16 vCPUs (AMD EPYC)."]}